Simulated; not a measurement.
{"formula": "SrCoO3", "space_group": "Cmc2_1", "property": "relaxed structure and formation energy", "method": {"name": "r²SCAN+U (U = 2.3 eV on Co)", "program": "dft", "known_error": "On oxides and halides with a U in our tests, it missed measured formation enthalpies by 0.03 eV per atom and volumes by 1% on average. Its competing phases and elements may have used any of our builds. Put on one zero, their energies agreed within 0.13 meV per atom in nine of ten, but about one magnetic run in fifty ended in another state."}, "notes": ["A learned potential took the relaxation's first steps, and DFT finished it. No distortion of lower symmetry was looked for, except any that an order of spins or orbitals brings, so the crystal may be unstable against one.", "The hull is built from a list of measured and predicted phases of these elements, in the same method. Most of those were relaxed by a learned potential and then loosely by DFT, which in a few left the potential's cell as it was.", "The energies of the metals with a U, and of O₂, F₂ and Cl₂, each have a shift that is fitted to measured formation enthalpies.", "The states at the Fermi level are averaged over about 0.1 eV.", "A label such as Co1 counts that element's sites, in the structure's order.", "The formation energy is relative to fcc Sr (ferromagnetic in r²SCAN, unlike the real metal; the moments lower that metal by about 8 meV per Sr atom), Co's fitted energy and O₂'s fitted energy.", "A real form can lie above another if it is made at high pressure or temperature. DFT can also misrank two forms, as r²SCAN puts rutile above anatase, and hcp Co above bcc.", "r²SCAN+U can choose the wrong magnetic order, or give one to a crystal that really has none.", "With a U, an order of the d orbitals can distort a crystal far more than it really does."], "caution": "Some of these results are doubtful; see the notes after them.", "structure": {"cell": {"a": 7.646, "b": 10.923, "c": 5.463}, "sites": [["Sr", "8b", 0.2455, 0.1255, 0], ["Co", "4a", 0, 0.1246, 0.4972], ["Co", "4a", 0, 0.3752, 0.001], ["O", "4a", 0, 0.0038, 0.7591], ["O", "4a", 0, 0.2518, 0.2488], ["O", "4a", 0, 0.2621, 0.7645], ["O", "4a", 0, 0.496, 0.2242], ["O", "8b", 0.2333, 0.1268, 0.5047]], "relaxed_in": "r²SCAN+U (U = 2.3 eV on Co)", "before_relaxation": {"source": "a calculated one from the Materials Project", "space_group": "Amm2", "cell": {"a": 5.49, "b": 7.818, "c": 10.972}, "sites": [["Sr", "4d", 0, 0.2453, 0], ["Sr", "4e", 0.5, 0.2472, 0.2461], ["Co", "2a", 0, 0, 0.2476], ["Co", "2a", 0, 0, 0.7539], ["Co", "2b", 0.5, 0, 0.4983], ["Co", "2b", 0.5, 0, 0.9975], ["O", "4c", 0.2514, 0, 0.8665], ["O", "4c", 0.2539, 0, 0.1183], ["O", "4c", 0.2587, 0, 0.6176], ["O", "4c", 0.2633, 0, 0.3803], ["O", "4d", 0, 0.2405, 0.249], ["O", "4e", 0.5, 0.2333, 0.9924]]}}, "values": {"formation_energy_eV_per_atom": -1.89, "energy_above_hull_meV_per_atom": 56, "band_gap_eV": 0.0, "states_at_fermi_level_per_eV_per_atom": 0.1, "unenhanced_sommerfeld_coefficient_mJ_per_K2_per_mol_of_atoms": 0.23, "density_g_per_cm3": 5.66, "volume_Å3_per_atom": 11.41, "magnetic_order": "ferromagnetic", "kind_of_order_is_decided_in_this_method": true, "net_moment_μB_per_formula_unit": 3.0, "dimensions_of_bonding": 3, "is_polar": true, "nearest_neighbours_Å": {"Co–O": 1.78, "Sr–O": 2.65}, "neighbours": {"Sr": "12 O at 2.65 to 2.80 Å [SrO₁₂ cuboctahedron]", "Co1": "6 O at 1.78 to 2.09 Å [CoO₆ octahedron, uneven bonds]", "Co2": "6 O at 1.79 to 2.07 Å [CoO₆ octahedron, uneven bonds]", "O1 and O2": "2 Co at 1.91 to 1.95 Å (176 to 179° apart) and 4 Sr at 2.65 to 2.74 Å", "O3, O4 and O5": "2 Co (1 at 1.78 to 1.80 and 1 at 2.04 to 2.09 Å) (176 to 178° apart) and 4 Sr at 2.70 to 2.80 Å"}, "shortest_distances_of_other_pairs_Å": {"Sr–Co": 3.3, "Sr–Sr": 3.75, "Co–Co": 3.82}, "lowest_mixture_of_other_formulas": [{"formula": "Sr6Co5O15", "space_group": "R3", "share_of_atoms": 0.473, "formation_energy_eV_per_atom": -2.112, "structure_is_from": "the Materials Project"}, {"formula": "SrCo3O6", "space_group": "C2", "share_of_atoms": 0.364, "formation_energy_eV_per_atom": -1.619, "structure_is_by_analogy": true}, {"formula": "SrO2", "space_group": "C2/c", "share_of_atoms": 0.164, "formation_energy_eV_per_atom": -2.196, "structure_is_from": "OQMD"}], "energy_above_that_mixture_meV_per_atom": 56}, "measured": ["Measured at an unlisted temperature, in space group Pm-3m: a = 3.829 Å (Long et al., Journal of Physics Condensed Matter, 2011; COD 1551939). The relaxed volume is 1.6% larger. The relaxed crystal is less symmetric than the measured one: its cell's shape differs by strains of up to 0.7%, and its atoms are displaced by up to 0.15 Å. The measured crystal has a quarter as many atoms in its primitive cell.", "The measured magnetic order is ferromagnetic, at 1.5 K, by neutron diffraction, on a powder, for the crystal whose published structure has space group Pm-3m (Zhu et al., arXiv:1510.07750, 2015).", "The measured net moment is 2.5 μB per formula unit, on a bulk sample, for the crystal whose published structure has space group Pm-3m (quoted by Callori et al., arXiv:1502.05192, 2015).", "The measured Curie temperature is about 305 K, on a single crystal, for the crystal whose published structure has space group Pm-3m (quoted by Jeen et al., arXiv:1308.5602, 2013).", "The measured Sommerfeld coefficient is 45.7 mJ/K² per mole of formula units, from the heat capacity, on a polycrystal, for the crystal whose published structure has space group Pm-3m (Balamurugan et al., Physical Review B, 2006).", "A real order can be non-collinear, or repeat over a longer distance than any of the few arrangements that are calculated.", "A measured moment includes the orbital part, which a calculation without spin–orbit coupling leaves out.", "Measured on SrCoO3 (Pm-3m): Sommerfeld coefficient 9.14 mJ/(K² mol of atoms) (from the heat capacity, on a polycrystal).", "Measured on SrCoO3 (perovskite, Pm-3m): density 5.605 g/cm³ (from unit-cell volume).", "Measured on SrCoO3 (Pm-3m): net moment 0.5 μB/atom (on a bulk sample).", "Measured on SrCoO3 (cubic perovskite, Pm-3m): saturation moment per atom 0.5 μB.", "Measured on SrCoO3 (Pm-3m): volume 11.23 Å³/atom (diffraction)."], "notes_on_the_results": {"notes": ["The crystal's relaxation began in space group Amm2 with 20 atoms in the primitive cell, and didn't keep that symmetry.", "Through its 12 O, Sr shares faces with 6 Sr and 8 Co, and corners with 12 Sr. Through its 6 O, each Co shares faces with 8 Sr, and corners with 6 Co (Co–O–Co 176 to 179°).", "Another structure of this formula, one built by analogy with a form of BaSr₃Co₄O₁₂, in space group Pnma, lies 53 meV per atom below the crystal. That structure has a formation energy of −1.943 eV per atom and 12.1 Å³ per atom, and is listed with 20 atoms in its primitive cell. On its own mesh of k-points, that structure's gap is 1.4 eV in r²SCAN+U (a full calculation may find another magnetic order, and a gap that differs by about 1 eV).", "The SrO₂ in the mixture lies 9 meV per atom below a measured form, which is in space group I4/mmm (COD 1010114).", "Another structure of this formula, a measured one (COD 1551939) in space group Pm-3m, lies 29 meV per atom above the crystal.", "Occupations of the d shells' natural orbitals, out of 1 for each spin, with U = 2.3 eV on Co: Co1, majority 1.00 × 3, 0.89, 0.80 and minority 0.99, 0.41, 0.31 × 2, 0.23; Co2, majority 1.00 × 3, 0.95, 0.82 and minority 0.98, 0.40, 0.31, 0.30, 0.20.", "The electrons with a U may settle in several states, and this is the lowest that a search found in this cell. The orbitals with a U have less symmetry than the starting structure, and the atoms were free to follow.", "It has no gap, as the valence and conduction bands overlap, by at least 0.60 eV.", "The crystal comes out as a metal with its U, which suits insulators: a U favours moments, and an order of charges or orbitals that would open a gap can be missed."]}, "run_times": {"relaxation_and_ground_state": ["The learned potential PET-OMat, first guess at the structure, which DFT may not use (20 atoms): 8 s on 4 vCPUs (AMD EPYC).", "r²SCAN+U single point, 23 runs (20 atoms): from 14 s (24 k-points, spin-polarised, light settings) to 67 s (48 k-points, spin-polarised) on 4 vCPUs, summing to 12 min.", "r²SCAN+U single point, 15 runs (spin-polarised): from 16 s (20 atoms, 90 k-points, light settings) to 3.6 min (40 atoms, 224 k-points) on 16 vCPUs, summing to 12 min.", "r²SCAN+U search for the lowest filling of the orbitals, 3 runs (20 atoms, 3×3×3 k-mesh, spin-polarised, light settings): 38 s to 15 min each on 4 vCPUs (AMD EPYC), summing to 20 min.", "r²SCAN+U single point (20 atoms, 48 k-points, spin-polarised): 2.2 min on 4 vCPUs (AMD EPYC).", "r²SCAN+U relaxation, 10 runs: from 26 s (20 atoms, 192 k-points, spin-polarised, 2 steps) to 6.5 min (80 atoms, 112 k-points, spin-polarised, 3 steps) on 16 vCPUs (AMD EPYC), summing to 28 min.", "r²SCAN+U single point with band energies, 4 runs (20 atoms, 448 k-points, spin-polarised): from 41 s (bands at 18 k-points) to 79 s (bands at 173 k-points) on 16 vCPUs (AMD EPYC), summing to 3.7 min.", "Together these used 14 vCPU-hours."]}}